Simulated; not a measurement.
{"formula": "CH2ClHgN5", "space_group": "P2_1/c", "property": "band gap under pressure", "method": {"name": "r²SCAN+rVV10, from cells of slightly less and more volume with the shape and atoms relaxed, at 0 K", "program": "dft", "known_error": "In our tests of r²SCAN on nine mostly stiff crystals without moments, the gap's dE/d ln V was on average 1.0 eV from the measured one and its dE/dP 7 meV per GPa, though a soft crystal's error per GPa can be many times that."}, "notes": ["The slopes leave out spin–orbit coupling, which can change them.", "The remaining notes are on the crystal's structure and ground state.", "The gap in r²SCAN+rVV10 is typically 20 to 30% too narrow, by our tests."], "values": {"gap_slope_with_pressure_meV_per_GPa": 36.3, "gap_slope_with_log_volume_eV": -1.14, "least_direct_gap_slope_with_log_volume_eV": -1.56, "hydrostatic_bulk_modulus_GPa": 31.4}, "structure": {"cell": {"a": 8.115, "b": 6.774, "c": 11.547, "beta": 131.05}, "sites": [["Hg", "4e", 0.0877, 0.2446, 0.1604], ["C", "4e", 0.4137, 0.7019, 0.0347], ["N", "4e", 0.2312, 0.6418, 0.005], ["N", "4e", 0.2953, 0.551, 0.1336], ["N", "4e", 0.4151, 0.1483, 0.32], ["N", "4e", 0.4208, 0.7071, 0.4364], ["N", "4e", 0.4968, 0.0543, 0.2635], ["H", "4e", 0.2862, 0.7123, 0.3231], ["H", "4e", 0.4326, 0.1746, 0.0324], ["Cl", "4e", 0.0579, 0.1547, 0.8894]], "relaxed_in": "r²SCAN+rVV10", "starting_structure": "a measured one from the Crystallography Open Database"}, "ground_state": {"method": "r²SCAN+rVV10", "program": "dft", "energy_above_hull_meV_per_atom": 268, "band_gap_eV": 2.97, "band_gap_with_spin_orbit_eV": 2.98, "magnetic_order": "none"}, "notes_on_the_results": {"notes": ["With 2% less and more volume (steps of 0.02 in ln V), and the shape and atoms relaxed, the pressure changes by +0.67 and −0.59 GPa, which is a bulk modulus of 31.4 GPa. Each 1% of volume changes a by 0.12%, b by 0.77% and c by 0.23%, and the angles too.", "The r²SCAN+rVV10 gap changes by +26 meV when squeezed and by −19 meV when stretched, so dE/d ln V is −1.14 eV and dE/dP is 36.3 meV per GPa.", "The least direct gap changes by +33 meV when squeezed and by −29 meV when stretched, so its dE/d ln V is −1.56 eV and its dE/dP is 49.6 meV per GPa."]}, "run_times": {"this_property": ["r²SCAN+rVV10 relaxation in a fixed cell, 7 runs (40 atoms, 90 k-points): from 21 s (1 step) to 79 s (8 steps) on 16 vCPUs (AMD EPYC), summing to 6.3 min.", "r²SCAN+rVV10 single point with band energies, 3 runs (40 atoms, 24 k-points, bands at 36 k-points): 13 to 15 s each on 16 vCPUs (AMD EPYC), summing to 42 s.", "Together these used 1.9 vCPU-hours."]}}